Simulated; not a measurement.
{"material": "amorphous Al₂O₃", "defect": "Si in place of Al", "method": "These results are calculated by density functional theory, in the hybrid HSE06 unless a key names another functional. The film is modelled by 6 periodic cells, with no surface, which were chosen from 8 for a low energy and a wide gap. First the learned potential PET-MAD-S 1.6 quenched them from the melt at about 60 K/ps, with springs to keep hot anions from pairing. r²SCAN then aged each by keeping whichever of over 100 local disturbances lowered it, and r²SCAN+rVV10 relaxed it to zero stress. Plain r²SCAN then relaxed its atoms once more. Each site is a random Al atom of a cell. The film only relaxes about the defect, and isn't melted or annealed with it, so an impurity that was there during growth may be bonded otherwise. Our plane-wave PAW DFT code relaxed each charge at fixed volume and spin, first in r²SCAN (500 eV) from distorted starts and from the neighbouring charges' structures, and then in HSE06 (450 eV) from the best of those, at the k-point (¼, ¼, ¼), with Γ too for the band edges. Spin–orbit coupling and zero-point motion are left out. Charged cells have Kumagai and Oba's correction, and vertical levels that of Gake et al., both in our own code, with the film's dielectric constants from perturbation theory in r²SCAN, at Γ in one to three of its cells.", "known_error": "In our tests, mostly on vacancies, H and main-group guests in oxides and nitrides, a site's thermodynamic level in HSE06 moved by 0.05 eV in VASP at the same structures (root mean square), by 0.2 in a cell four times as large, and by 0.2 with 60% more starts, which moved a mean of six sites by 0.1. Most hardly moved, and a few by 1 eV or more. Those starts moved HSE06's vertical levels by 0.4 eV, and formation energies in both HSE06 and r²SCAN by 0.2, apart from two sites in Si₃N₄. Where we compared them, HSE06's gaps of such cells lay from about 1.5 eV under measured ones (SiO₂ and AlN) to about 1 over (Nb₂O₅), so whether a level near an edge is in a real film's gap isn't settled.", "check_against_measurements": "In HSE06, eleven vertical levels in amorphous oxides were 0.9 eV from measured absorption, photoemission and detrapping energies (root mean square), which misses our bar of 0.6, though an absorption also has the attraction that these leave out. The error in a change was 1.2 eV, against 2.1 for predicting none. HSE06's thermodynamic levels in two silicate glasses failed against redox potentials in melts: under 80% of pairs were in order, and changes were worse than predicting none. A melt compensates each charge and these cells don't, and the errors follow the defect's charge, by about 1 eV for each unit.", "definitions": "A level is the Fermi level at which two relaxed charges are equal in energy, whatever barrier lies between them. A vertical level keeps the atoms of its first charge, and has no attraction between electron and hole. Each method's edges are its own highest filled and lowest empty levels of the same cell with nothing added. They can be tail states, and they and the film's own traps can lie on the miscoordinated atoms that a fast quench leaves. U is the level at which a charge gains an electron less that at which it loses one. It is given only at sites where every carrier is on or beside the defect, and the spin on the Si changes in both steps with no bond between anions made or broken, so its mean needn't be the difference of the mean levels. A carrier counts as spread if under about half of it lies in a sphere of 15 atoms' volume. So small a cell can't hold a shallow, hydrogen-like state. A state with no unpaired electron is spin-restricted. Each method has its own state of each charge, which is the lowest that it found, except that one with a spread carrier has to be 0.7 eV lower to count, and one with a carrier trapped elsewhere 0.5 eV. Charges that weren't tried can be lower, as the film itself can trap further carriers. A bond is any contact within 0.45 Å of the covalent radii's sum that no third atom bridges at over 80°. Formation energies have the Fermi level at the method's own valence edge, and exchange atoms with Si and fcc Al. They leave out what the glass itself gained, where undoing the defect shows a gain. If the Si held all the change, its formal valence would be the charge plus 3. An atom's spin or share is that in its Voronoi cell.", "charges_tried": ["+1", "0", "−1"], "site": "2 of 6", "place_angstrom": [5.87, 0.5, 9.29], "bonds_of_the_Al_that_was_there_in_r2scan": "O at 1.76, O at 1.80, O at 1.96, O at 1.96, O at 2.02, O at 2.32 Å", "the_host_cells_atoms_by_number_of_bonds_in_r2scan": {"Al": {"4": 15, "5": 23, "6": 6}, "O": {"3": 53, "4": 13}}, "structure_before_relaxing_made_from_the_r2scan_host": {"lattice_angstrom": [[10.613, 0.201, -0.081], [0.205, 10.437, 0.081], [-0.082, 0.079, 10.507]], "positions_angstrom": {"Al1": [0.09, 1.56, 0.84], "Al2": [10.36, 4.73, 2.03], "Al3": [6.08, 9.12, 5.41], "Al4": [9.08, 7.19, 0.72], "Al5": [10.92, 10.19, 6.19], "Al6": [1.1, 4.56, 4.69], "Al7": [6.62, 8.23, 0.24], "Al8": [9.06, 8.56, 5.36], "Al9": [1.17, 6.33, 0.69], "Al10": [4.14, 3.89, 6.07], "Al11": [7.08, 5.2, 1.77], "Al12": [8.58, 2.74, 2.85], "Al13": [2.58, 0.48, 10.49], "Al14": [9.51, 4.34, 10.03], "Al15": [2.22, 7.5, 3.26], "Al16": [2.23, 0.08, 2.8], "Al17": [2.49, 2.92, 2.47], "Al18": [5.13, 1.25, 6.06], "Al19": [7.21, 7.86, 8.08], "Al20": [0.53, 5.56, 7.91], "Al21": [8.42, 10.6, 7.16], "Al22": [1.73, 3.21, 9.79], "Al23": [7.7, 0.56, 4.2], "Al24": [4.94, 3.39, 0.65], "Al25": [4.23, 6.46, 1.15], "Al26": [4.42, 6.78, 4.52], "Al27": [8.57, 10.39, 1.24], "Al28": [3.4, 0.84, 7.99], "Al29": [3.11, 9.39, 5.75], "Al30": [7.22, 7.48, 3.51], "Al31": [3.38, 5.25, 9.05], "Al32": [4.31, 8.61, 8.99], "Al33": [5.32, 0.55, 1.58], "Al34": [9.28, 2.84, 5.79], "Al35": [1.35, 7.0, 5.89], "Al36": [0.6, 8.96, 0.97], "Al37": [8.89, 1.88, 8.99], "Al38": [0.77, 8.59, 8.83], "Al39": [8.07, 4.79, 7.88], "Al40": [1.98, 2.05, 5.36], "Al41": [5.67, 2.74, 3.42], "Al42": [5.21, 6.2, 7.2], "Al43": [8.29, 5.3, 4.63], "O44": [8.32, 8.74, 7.01], "O45": [2.55, 9.13, 3.89], "O46": [5.61, 7.96, 4.1], "O47": [4.9, 7.86, 0.37], "O48": [7.68, 9.16, 4.2], "O49": [2.32, 1.61, 3.64], "O50": [1.3, 4.11, 2.92], "O51": [4.42, 4.56, 7.69], "O52": [2.65, 3.84, 5.13], "O53": [8.09, 3.51, 9.12], "O54": [4.93, 5.49, 5.53], "O55": [3.56, 0.18, 1.6], "O56": [6.92, 5.65, 3.52], "O57": [7.93, 7.68, 9.81], "O58": [6.89, 6.04, 7.9], "O59": [4.64, 10.19, 5.4], "O60": [0.76, 0.08, 1.77], "O61": [8.58, 7.0, 4.72], "O62": [9.1, 1.82, 7.19], "O63": [3.36, 1.94, 6.51], "O64": [9.35, 4.43, 3.54], "O65": [6.83, 9.94, 0.89], "O66": [7.57, 0.63, 8.7], "O67": [8.4, 4.39, 6.17], "O68": [5.33, 2.82, 5.15], "O69": [6.1, 9.01, 8.99], "O70": [10.71, 7.76, 10.08], "O71": [4.14, 6.87, 8.51], "O72": [3.13, 7.54, 5.64], "O73": [3.75, 6.57, 2.88], "O74": [10.49, 2.8, 9.6], "O75": [10.85, 8.54, 5.49], "O76": [1.85, 2.16, 0.93], "O77": [9.48, 8.92, 1.32], "O78": [8.15, 2.31, 4.53], "O79": [1.4, 6.33, 4.22], "O80": [1.78, 4.55, 8.55], "O81": [2.77, 6.14, 10.64], "O82": [0.5, 5.4, 6.19], "O83": [0.35, 2.83, 5.37], "O84": [1.73, 7.82, 1.67], "O85": [5.88, 7.9, 6.69], "O86": [1.59, 0.27, 5.76], "O87": [7.36, 7.29, 1.71], "O88": [10.36, 6.49, 1.81], "O89": [0.6, 4.6, 0.35], "O90": [8.48, 0.91, 2.59], "O91": [5.16, 1.19, 7.84], "O92": [9.6, 5.42, 8.55], "O93": [9.32, 0.88, 0.03], "O94": [9.36, 10.47, 5.44], "O95": [4.26, 3.12, 2.33], "O96": [1.21, 7.22, 7.77], "O97": [6.96, 3.41, 2.33], "O98": [9.81, 3.02, 1.61], "O99": [6.74, 0.37, 5.86], "O100": [2.28, 1.61, 9.1], "O101": [5.49, 5.13, 0.93], "O102": [5.94, 1.0, 3.18], "O103": [5.6, 1.76, 0.26], "O104": [8.56, 5.19, 0.74], "O105": [3.3, 9.5, 7.62], "O106": [3.5, 3.78, 10.14], "O107": [4.25, 10.33, 9.73], "O108": [1.6, 9.6, 10.1], "O109": [10.49, 9.99, 7.86], "Si110": [5.87, 0.5, 9.29]}}, "gap_in_hse06_ev": 5.55, "gap_in_r2scan_ev": 4.45, "levels": [{"charges": "+1/0", "above_valence_edge_in_hse06_ev": 4.68, "below_conduction_edge_in_hse06_ev": 0.87, "above_valence_edge_in_r2scan_ev": 3.79}, {"charges": "0/−1", "above_valence_edge_in_hse06_ev": 4.37, "below_conduction_edge_in_hse06_ev": 1.18, "above_valence_edge_in_r2scan_ev": 3.58}, {"charges": "+1/−1", "above_valence_edge_in_hse06_ev": 4.53, "below_conduction_edge_in_hse06_ev": 1.03, "above_valence_edge_in_r2scan_ev": 3.69}], "vertical_levels": [{"from_charge": "0", "to_charge": "+1", "above_valence_edge_in_hse06_ev": 2.16, "below_conduction_edge_in_hse06_ev": 3.39}, {"from_charge": "0", "to_charge": "−1", "above_valence_edge_in_hse06_ev": 6.24, "below_conduction_edge_in_hse06_ev": -0.69, "notes_on_hse06": ["Here it lies within the conduction band."]}, {"from_charge": "−1", "to_charge": "0", "above_valence_edge_in_hse06_ev": 1.11, "below_conduction_edge_in_hse06_ev": 4.44}], "u_by_charge_in_hse06_ev": {"0": -0.31}, "states_in_hse06": [{"charge": "+1", "unpaired_electrons": 0, "lowest_of_the_charges_tried_at_fermi_levels": "below 4.53 eV", "formation_energy_in_r2scan_ev": -0.17, "correction_included_in_hse06_ev": 0.24, "bonds_of_the_added_Si": "O at 1.65, O at 1.70, O at 1.80, O at 1.83, O at 1.87 Å", "unpaired_electrons_tried_in_either_method": [0], "starts": {"HSE06": 1, "r²SCAN": 7}, "largest_force_ev_per_angstrom": 0.009, "relaxed_positions_of_atoms_that_moved_over_0.15_angstrom": {"O66": [7.38, 0.72, 8.75], "O69": [6.1, 9.19, 9.01], "O103": [5.63, 1.65, 0.12]}}, {"charge": "0", "unpaired_electrons": 1, "carriers": "on or beside the defect", "formation_energy_in_r2scan_ev": 3.62, "bonds_of_the_added_Si": "O at 1.64, O at 1.68, O at 1.73, O at 2.17 Å", "atoms_with_most_spin": [{"atom": "Si110", "spin": 0.57}], "unpaired_electrons_tried_in_either_method": [1], "starts": {"HSE06": 1, "r²SCAN": 12}, "largest_force_ev_per_angstrom": 0.008, "relaxed_positions_of_atoms_that_moved_over_0.15_angstrom": {"Al24": [4.84, 3.5, 0.78], "O65": [6.83, 9.85, 1.13], "O66": [7.6, 0.56, 8.56], "O95": [4.18, 3.29, 2.48], "O103": [5.52, 1.95, 0.58], "Si110": [6.01, 0.36, 9.04]}}, {"charge": "−1", "unpaired_electrons": 0, "carriers": "on or beside the defect", "lowest_of_the_charges_tried_at_fermi_levels": "above 4.53 eV", "formation_energy_in_r2scan_ev": 7.21, "correction_included_in_hse06_ev": 0.18, "bonds_of_the_added_Si": "O at 1.63, O at 1.66, O at 1.71, Al at 2.35 Å", "other_minima": [{"uncorrected_energy_over_this_in_hse06_ev": 0.19, "unpaired_electrons": 0}], "unpaired_electrons_tried_in_either_method": [0, 2], "starts": {"HSE06": 2, "r²SCAN": 17}, "largest_force_ev_per_angstrom": 0.037, "relaxed_positions_of_atoms_that_moved_over_0.15_angstrom": {"Al8": [9.14, 8.48, 5.21], "Al21": [8.56, 10.41, 7.01], "Al23": [7.64, 0.53, 4.0], "Al24": [4.79, 3.51, 0.81], "Al27": [8.4, 10.53, 0.92], "Al28": [3.56, 0.8, 8.14], "Al36": [0.46, 9.14, 0.97], "O44": [8.43, 8.53, 6.85], "O61": [8.66, 6.93, 4.6], "O62": [8.98, 1.74, 7.26], "O63": [3.49, 1.87, 6.59], "O65": [6.73, 9.79, 1.16], "O66": [7.37, 0.97, 9.75], "O77": [9.34, 9.0, 1.19], "O81": [2.72, 6.3, 10.62], "O84": [1.57, 7.93, 1.69], "O90": [8.38, 0.97, 2.37], "O91": [5.38, 1.04, 7.81], "O93": [9.67, 0.74, -0.08], "O95": [4.15, 3.36, 2.53], "O99": [6.77, 0.3, 5.67], "O103": [5.34, 1.93, 0.61], "O106": [3.44, 3.93, 10.2], "Si110": [6.64, 0.2, 8.51]}}]}